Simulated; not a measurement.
{"formula": "ZnNiPdO4", "space_group": "Imma", "property": "effective masses", "method": {"name": "r²SCAN+U without spin–orbit coupling or phonons, as the bare bands' conductivity masses, averaged over each edge's carriers at 300 K", "program": "The DFT code and BoltzTraP2 26.3.1", "known_error": "We have no test on magnets, whose masses depend strongly on the functional and the U."}, "notes": ["A carrier's mass is the harmonic mean over directions.", "The distance to the next band is the least at one k-point, among the states within 0.1 eV of the edge.", "The moments are held in their order, which a real crystal may have lost at 300 K. Another order, even of nearly the same energy, can halve or double a heavy mass.", "Values are capped at 50 mₑ. A heavier mass is only rough, and the interpolation's noise can make it far too light.", "These masses can depend strongly on the U, and with the same U two codes differed by a quarter in one of our tests. Real carriers in such a crystal may hop as small polarons, which are left out.", "The remaining notes are on the crystal's structure and ground state.", "In our tests on oxides of divalent Mn or Ni, the gap in r²SCAN with a U was mostly too narrow, by up to 1.8 eV.", "r²SCAN+U can choose the wrong magnetic order, or give one to a crystal that really has none."], "caution": "Some of these results are doubtful; see the notes after them.", "values": {"electron_mass_mₑ": 0.57, "electron_masses_by_direction_mₑ": {"along c": 0.5, "along a": 0.55, "along b": 0.7}, "electron_density_of_states_mass_mₑ": 0.63, "effective_density_of_conduction_states_at_300_K_per_cm3": 1.3e+19, "distance_to_the_next_conduction_band_of_its_spin_eV": 0.0, "hole_mass_mₑ": 2.3, "hole_masses_by_direction_mₑ": {"along a": 0.82, "along b": 9.2, "along c": "over 50"}, "hole_density_of_states_mass_mₑ": 5.0, "effective_density_of_valence_states_at_300_K_per_cm3": 2.8e+20, "distance_to_the_next_valence_band_of_its_spin_eV": 0.22}, "structure": {"cell": {"a": 5.866, "b": 6.037, "c": 8.52}, "sites": [["Zn", "4e", 0, 0.25, 0.6442], ["Ni", "4c", 0.25, 0.25, 0.25], ["Pd", "4a", 0, 0, 0], ["O", "8h", 0, 0.0194, 0.2348], ["O", "8i", 0.2287, 0.25, 0.0036]], "relaxed_in": "r²SCAN+U (U = 2.4 eV on Ni)", "starting_structure": "a calculated one from the Alexandria database"}, "ground_state": {"method": "r²SCAN+U", "program": "dft", "energy_above_hull_meV_per_atom": 0, "magnetic_order": "antiferromagnetic"}, "notes_on_the_results": {"notes": ["Holes: 0.82 mₑ along a, 9.17 along b and 420 along c, with a harmonic mean of 2.26. Their density-of-states mass, with all bands and valleys, is 5.00 mₑ. At the edge's own wavevector, the next band of its spin lies 0.29 eV lower. Among the states within 0.1 eV of the edge, that vertical distance falls to about 0.22 eV.", "The gap of these bands, 0.18 eV, is well under HSE06's, 1.25, but HSE06 can overstate the gaps of such compounds, so either may be the nearer.", "The real crystal may be a metal, without these band edges.", "The magnetic cell is twice as large as the crystal's primitive cell. That folds the bands, so the next band can be the same one, brought from another wavevector."]}, "run_times": {"this_property": ["r²SCAN+U single point with band energies, 6 runs (28 atoms, 288 k-points, spin-polarised): from 46 s (bands at 45 k-points) to 2.0 min (bands at 320 k-points) on 16 vCPUs (AMD EPYC), summing to 8.9 min.", "BoltzTraP2, band interpolation and Boltzmann transport (28 atoms, 12 bands, 590 irreducible k-points): 22 s on 4 vCPUs (AMD EPYC).", "Together these used 2.4 vCPU-hours."]}}